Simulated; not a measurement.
{"formula": "K2Mg(CO3)2", "space_group": "R-3m", "property": "relaxed structure and ground state", "method": {"name": "LAK", "program": "VASP 6.6.1", "in_general": "The crystal is relaxed with density functional theory in VASP, a plane-wave PAW code, using LAK, a meta-GGA functional, with spin. DFT starts from a learned potential's guess (PET-MAD or PET-OMat) where that lies near the starting structure, and from the starting structure too where the guess goes far. A few collinear magnetic orders are tried wherever a moment survives, and the relaxation keeps the starting symmetry unless such an order lowers it. All this is at 0 K, for perfectly ordered crystals, without zero-point energy, spin–orbit coupling, a Hubbard U or long-range dispersion forces. VASP gives the energies, forces and stresses, and our own optimiser moves the atoms and the cell, with the stress corrected for the finite cutoff."}, "structure": {"cell": {"a": 5.143, "c": 17.13}, "sites": [["K", "6c", 0, 0, 0.2088], ["Mg", "3a", 0, 0, 0], ["C", "6c", 0, 0, 0.4043], ["O", "18h", 0.1449, 0.8551, 0.5944]], "relaxed_in": "LAK", "starting_structure": "a calculated one from the Materials Project", "before_relaxation": {"space_group": "R-3m", "cell": {"a": 5.16, "c": 17.102}, "sites": [["K", "6c", 0, 0, 0.2105], ["Mg", "3a", 0, 0, 0], ["C", "6c", 0, 0, 0.4041], ["O", "18h", 0.1446, 0.8554, 0.5947]]}}, "values": {"volume_Å3_per_atom": 11.89, "density_g_per_cm3": 2.82, "formation_energy_eV_per_atom": -2.095, "band_gap_eV": 4.97, "least_direct_gap_eV": 4.97, "magnetic_order": "none"}, "notes_on_the_results": {"notes": ["Relaxed K₂Mg(CO₃)₂: space group R-3m, 11 atoms in the primitive cell, 11.89 Å³ per atom, 2.82 g/cm³", "Neighbours: K has 9 O (6 at 2.73 and 3 at 2.88 Å), 4 C (3 at 3.11 and 1 at 3.35 Å) and 3 K at 3.30 Å [3 more C at 3.79 Å]. Mg has 6 O at 2.09 Å [MgO₆ octahedron]. C has 3 O at 1.29 Å and 4 K (3 at 3.11 and 1 at 3.35 Å). O has 1 C at 1.29 Å, 1 Mg at 2.09 Å and 3 K (2 at 2.73 and 1 at 2.88 Å). The shortest K–Mg distance is 3.58 Å.", "Formation energy: −2.095 eV per atom, from bcc K (space group Im-3m), hcp Mg (space group P6_3/mmc), graphite (space group P6_3/mmc) and O₂ molecules.", "Magnetism: no moments survive from a start with parallel spins.", "Band gap (LAK): 4.97 eV, direct, at Γ."]}, "run_times": {"this_calculation": ["VASP, LAK single point, 2 runs (11 atoms): 93 s (50 k-points, spin-polarised, light settings) and 1.7 min (196 k-points) on 4 vCPUs (AMD EPYC).", "The learned potential PET-OMat, finite-difference Hessian to precondition DFT's relaxation (11 atoms): 8 s on 4 vCPUs (AMD EPYC).", "VASP, LAK relaxation (11 atoms, 50 k-points, 3 steps): 2.8 min on 4 vCPUs (AMD EPYC).", "VASP, LAK single point with band energies (11 atoms, 108 k-points, bands at 68 k-points): 4.8 min on 4 vCPUs (AMD EPYC).", "Together these used 44 vCPU-minutes."]}}